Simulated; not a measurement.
{"formula": "Ti3Cu2Zn3", "space_group": "Immm", "property": "orbital make-up of the electronic states", "method": {"name": "r²SCAN, with Löwdin's projections of the states", "program": "our DFT code", "known_error": "In our tests on 61 crystals, our DFT code and VASP agreed within 0.05 eV on a centre and 1 point on a share nine times in ten, but another choice of orbitals often changes a share by 10 to 60% of itself, and typically moves a centre by 0.1 eV, or by 0.3 for an early metal's d and 0.7 for a metal's p."}, "notes": ["Our DFT code projects the states on free atoms' orbitals, made orthogonal by Löwdin's method, and our own script averages over energy, so counts and shares are approximate.", "A shell's centre is the mean energy of the middle 80% of its filled states, over all its element's atoms, and its marks are the means around their 10% and 90% points. Its count includes its share of the bonds, so a formally empty shell has one too.", "In our tests against measurement (in arXiv:1505.05245 and arXiv:2007.11150), r²SCAN put the d states of Zn and Cd 1.6 to 3.2 eV too high.", "Energies are from the Fermi level, and states are counted down to −12 eV, or −17 for Ti 3d and Zn 3d. A shell may have gaps between its marks, so its centre is a mean and needn't be a level. Weight in a distant band can pull a mark far out, and the centre too.", "Densities of states are of both spins, and are converged to about 5%, except beside narrow peaks and in dips. Those at the Fermi level are averaged over about 0.1 eV, so beside a steep edge they take in its tail.", "The rest of the states lies in shells that aren't named, such as most elements' outer s, or in no orbital, as between the atoms. Most metals' empty p shells aren't projected on, so their neighbours' counts and shares take in part of that weight.", "The remaining notes are on the crystal's structure and ground state.", "r²SCAN can give a metal moments that are too large, or that the real one lacks, and can choose the wrong order."], "structure": {"cell": {"a": 3.908, "b": 4.016, "c": 14.586}, "sites": [["Ti", "2a", 0, 0, 0], ["Ti", "4j", 0.5, 0, 0.3661], ["Cu", "4i", 0, 0, 0.2471], ["Zn", "2c", 0.5, 0.5, 0], ["Zn", "4j", 0.5, 0, 0.1385]], "relaxed_in": "r²SCAN", "starting_structure": "a calculated one from the Alexandria database"}, "values": {"filled_shells": {"Ti 3d": {"electrons_per_atom": 3.2, "centre_eV": -1.57, "lower_mark_eV": -4.6, "upper_mark_eV": -0.3}, "Cu 3d": {"electrons_per_atom": 9.7, "centre_eV": -3.44, "lower_mark_eV": -4.3, "upper_mark_eV": -2.5}, "Zn 3d": {"electrons_per_atom": 9.9, "centre_eV": -7.28, "lower_mark_eV": -7.5, "upper_mark_eV": -7.0}}, "states_at_the_fermi_level_per_eV_per_atom": 0.55, "mean_states_per_eV_per_atom_in_ranges_from_the_fermi_level": {"−1.5 to 0 eV": 0.74, "−0.3 to 0 eV": 0.55, "0 to 0.3 eV": 0.5, "0 to 1.5 eV": 0.64}, "shares_at_the_fermi_level_percent": {"Ti 3d": 71, "Cu 3d": 6, "Zn 3d": 1, "the rest": 22}, "states_at_the_fermi_level_per_eV_per_atom_of_its_element": {"Ti 3d": 1.04, "Cu 3d": 0.14, "Zn 3d": 0.012}}, "ground_state": {"method": "r²SCAN", "program": "our DFT code", "energy_above_hull_meV_per_atom": 34, "magnetic_order": "antiferromagnetic"}, "notes_on_the_results": {"notes": ["Within 1.5 eV of the Fermi level the density of states, per eV and atom and averaged over about 0.1 eV, is highest (1.04) at −1.40 eV. It stays above half of that from −1.68 to −0.18 eV, which reaches beyond those 1.5 eV. Within 1.5 eV of the Fermi level it is lowest (0.48) at +0.20 eV."]}, "run_times": {"this_property": ["Our DFT code, r²SCAN single point with density of states (16 atoms, 405 k-points, 2,601-point k-mesh for the density of states, spin-polarised): 2.6 min on 16 vCPUs (AMD EPYC)."]}}